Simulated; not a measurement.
{"formula": "Mg2NbPd3Sb3", "space_group": "Cc", "property": "relaxed structure and formation energy", "method": {"name": "r²SCAN", "program": "dft", "known_error": "On compounds other than oxides and halides in our tests, it missed measured formation enthalpies by 0.06 eV per atom and volumes by 1.6% on average. Its competing phases and elements may have used any of our builds. Put on one zero, their energies agreed within 0.13 meV per atom in nine of ten, but about one magnetic run in fifty ended in another state."}, "notes": ["A learned potential took the relaxation's first steps, and DFT finished it. No distortion of lower symmetry was looked for, except any that an order of spins or orbitals brings, so the crystal may be unstable against one.", "The values with spin–orbit coupling rest on a further run, with no atom moved. All the others leave it out.", "The hull is built from a list of measured and predicted phases of these elements, in the same method. Most of those were relaxed by a learned potential and then loosely by DFT, which in a few left the potential's cell as it was.", "In our tests the cohesive energies of 22 transition metals missed by 0.4 eV per atom on average, and a compound carries its elements' errors in proportion.", "A label such as Mg1 counts that element's sites, in the structure's order.", "Our list of phases has no other structure of this formula, so none was compared."], "caution": "Some of these results are doubtful; see the notes after them.", "structure": {"cell": {"a": 7.694, "b": 13.292, "c": 7.675, "beta": 109.5}, "sites": [["Mg", "4a", 0, 0.0835, 0], ["Mg", "4a", 0.0039, 0.2502, 0.5001], ["Nb", "4a", 0.0044, 0.4162, 0.0012], ["Pd", "4a", 0.3677, 0.4163, 0.1228], ["Pd", "4a", 0.3814, 0.2444, 0.6231], ["Pd", "4a", 0.3853, 0.0772, 0.1325], ["Sb", "4a", 0.2467, 0.0834, 0.7534], ["Sb", "4a", 0.2541, 0.2472, 0.2493], ["Sb", "4a", 0.2554, 0.4137, 0.7478]], "relaxed_in": "r²SCAN", "before_relaxation": {"source": "a calculated one from the Open Quantum Materials Database", "space_group": "Cc", "cell": {"a": 7.726, "b": 13.34, "c": 7.695, "beta": 109.46}, "sites": [["Mg", "4a", 0, 0.0837, 0], ["Mg", "4a", 0.0032, 0.25, 0.5], ["Nb", "4a", 0.0034, 0.416, 0.0007], ["Pd", "4a", 0.3711, 0.4166, 0.1237], ["Pd", "4a", 0.3793, 0.2465, 0.6239], ["Pd", "4a", 0.3823, 0.0792, 0.1296], ["Sb", "4a", 0.2475, 0.083, 0.7519], ["Sb", "4a", 0.253, 0.2479, 0.2489], ["Sb", "4a", 0.2532, 0.4145, 0.7481]]}}, "values": {"formation_energy_eV_per_atom": -0.6, "energy_above_hull_meV_per_atom": 0, "cohesive_energy_eV_per_atom": 3.91, "band_gap_eV": 0.54, "gap_is_direct": false, "least_direct_gap_eV": 0.56, "density_g_per_cm3": 7.42, "volume_Å3_per_atom": 20.55, "magnetic_order": "none", "formation_energy_with_spin_orbit_eV_per_atom": -0.597, "band_gap_with_spin_orbit_eV": 0.52, "least_direct_gap_with_spin_orbit_eV": 0.57, "dimensions_of_bonding": 3, "is_polar": true, "nearest_neighbours_Å": {"Nb–Pd": 2.63, "Pd–Sb": 2.69, "Mg–Pd": 2.73}, "neighbours": {"Mg1 and Mg2": "4 Pd at 2.73 to 2.80 Å and 6 Sb at 3.09 to 3.15 Å", "Nb": "4 Pd at 2.63 to 2.67 Å and 6 Sb at 3.11 to 3.20 Å", "Pd1 and Pd2": "1 Nb at 2.63 to 2.64 Å, 4 Sb at 2.70 to 2.75 Å and 3 Mg at 2.73 to 2.75 Å", "Pd3": "2 Nb at 2.66 and 2.67 Å, 4 Sb (2 at 2.69, 1 at 2.74 and 1 at 2.75 Å) and 2 Mg at 2.78 and 2.80 Å", "Sb1, Sb2 and Sb3": "4 Pd at 2.69 to 2.75 Å, 4 Mg at 3.09 to 3.15 Å and 2 Nb at 3.11 to 3.20 Å"}, "lowest_mixture_of_other_formulas": [{"formula": "MgPdSb", "space_group": "F-43m", "share_of_atoms": 0.533, "formation_energy_eV_per_atom": -0.668, "structure_is_from": "the Materials Project"}, {"formula": "Nb5Sb4", "space_group": "I4/m", "share_of_atoms": 0.2, "formation_energy_eV_per_atom": -0.367, "structure_is_from": "the Materials Project"}, {"formula": "Mg2Pd5Sb", "space_group": "Pbam", "share_of_atoms": 0.178, "formation_energy_eV_per_atom": -0.639, "structure_is_from": "Alexandria"}, {"formula": "PdSb", "space_group": "P6_3/mmc", "share_of_atoms": 0.089, "formation_energy_eV_per_atom": -0.429, "structure_is_from": "the Materials Project"}], "energy_above_that_mixture_meV_per_atom": -19}, "notes_on_the_results": {"notes": ["With a gap as narrow as this crystal's, r²SCAN can put the wrong valley lowest, as it does in Ge.", "The formation energy is relative to hcp Mg, bcc Nb, fcc Pd (ferromagnetic in r²SCAN, unlike the real metal; the moments lower that metal by about 10 meV per Pd atom) and rhombohedral Sb.", "No moments survive from a start with parallel spins.", "The band gap is indirect, from Γ to the zone-boundary point k = (0, 1, 0). The least direct gap lies at the zone-boundary point k = (0, 1, 0). Here k is in the reciprocal axes of the conventional cell.", "Without spin–orbit coupling, a narrow gap in r²SCAN of a compound of Sb, Te, Hg or Tl can be too wide as well as too narrow."]}, "run_times": {"relaxation_and_ground_state": ["The learned potential PET-MAD, first guess at the structure, which DFT may not use (18 atoms): 10 s on 4 vCPUs (AMD EPYC).", "r²SCAN single point, 2 runs (18 atoms): 35 s (36 k-points) and 60 s (3×3×3 k-mesh, spin-polarised) on 4 vCPUs (Intel Xeon).", "r²SCAN single point, 2 runs (18 atoms): 28 s (5×5×5 k-mesh) and 36 s (160 k-points) on 16 vCPUs (Intel Xeon).", "r²SCAN relaxation (18 atoms, 60 k-points, 6 steps): 16 s on 16 vCPUs (AMD EPYC).", "r²SCAN single point with band energies, 2 runs (18 atoms, 4×4×4 k-mesh): 37 s (bands at 36 k-points) and 44 s (bands at 95 k-points) on 16 vCPUs (Intel Xeon).", "r²SCAN+SOC single point with band energies (18 atoms, 36 k-points, bands at 11 k-points): 56 s on 16 vCPUs (Intel Xeon).", "Together these used 65 vCPU-minutes."]}}